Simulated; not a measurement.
{"formula": "ScGa7N8", "space_group": "Cm", "property": "point defect", "of": {"defect": "N on Ga's site", "site": ["Ga", "4b", 0.338, 0.248, 0.1709]}, "method": {"name": "r²SCAN supercell at one k-point, searched from several starting structures in PBEsol, corrected for its size, and set against HSE06's band edges, with the energies of the states that are stable or nearly so from a larger supercell of 128 atoms", "program": "VASP 6.6.1, with our DFT code for the band edges and the permittivity, and pydefect 0.10.1 for the correction", "known_error": "This sort of defect wasn't checked systematically, but donors' levels deeper than 0.1 eV were 0.4 eV from measured ones on average, and anion vacancies' 0.6 eV; formation energies were 0.5 eV off for Schottky and Frenkel pairs, nearly all in halides, and a like calculation of neutral oxygen vacancies was 0.8 eV off; those tests had no larger supercell."}, "notes": ["Only the nearest neighbours are listed, so longer bonds may be left out. An element's sites are numbered in the order in which the structure lists them. HSE06 often makes so wide a gap too narrow, by a few tenths of an eV or, in the widest, by over 2 eV, so levels may lie further from one edge or both than is given, and one just inside the true gap may be missed. The edges' error also passes into the formation energies of charged states, and of those with a shallow or localised carrier.", "The remaining notes are on the crystal's structure and ground state.", "The gap in r²SCAN is typically 20 to 30% too narrow, by our tests."], "caution": "Some of these results are doubtful; see the notes after them.", "structure": {"cell": {"a": 10.434, "b": 6.445, "c": 7.64, "beta": 133}, "sites": [["Sc", "2a", 0, 0, 0], ["Ga", "2a", 0.0884, 0, 0.6671], ["Ga", "2a", 0.504, 0, 0.0043], ["Ga", "2a", 0.5812, 0, 0.6645], ["Ga", "4b", 0.2518, 0.2526, 0.5012], ["Ga", "4b", 0.338, 0.248, 0.1709], ["N", "2a", 0.1984, 0, 0.9997], ["N", "2a", 0.2771, 0, 0.6679], ["N", "2a", 0.6937, 0, 0.0023], ["N", "2a", 0.7623, 0, 0.6538], ["N", "4b", 0.027, 0.2599, 0.1763], ["N", "4b", 0.4406, 0.2518, 0.5021]], "relaxed_in": "r²SCAN", "starting_structure": "an ordered model of a disordered alloy, made by putting other elements into a structure from the Materials Project or the Crystallography Open Database and relaxing it with the learned potential PET-OMat"}, "values": {"host_band_gap_eV": 3.38, "stable_charges": [2, 1, 0, -1], "further_charges_may_be_stable": true, "transition_levels": [{"charges": "+2/+1", "above_valence_band_eV": 1.29, "below_conduction_band_eV": 2.09}, {"charges": "+1/0", "above_valence_band_eV": 1.67, "below_conduction_band_eV": 1.71}, {"charges": "0/-1", "above_valence_band_eV": 2.38, "below_conduction_band_eV": 1.0}], "formation_energy_with_fermi_level_at_valence_band_top_eV": {"+2": 5.01, "+1": 6.3, "0": 7.97, "-1": 10.35, "-2": 14.12}, "formation_energy_with_fermi_level_in_mid_gap_eV": 7.97, "growth_for_these_energies": {"favours_the_defect": "most", "chemical_potentials_from_elements_at_0_K_eV": {"N": -1.03, "Ga": -0.28}, "in_equilibrium_with": ["the phases into which the crystal would decompose, in its place", "N₂ gas at 1000 K and 1 bar", "solid ScN from the Materials Project"]}, "opposite_growth": {"chemical_potentials_from_elements_at_0_K_eV": {"N": -1.31, "Ga": 0.0}, "in_equilibrium_with": ["the phases into which the crystal would decompose, in its place", "elemental Ga", "solid ScN from the Materials Project"], "adds_to_formation_energy_eV": 0.55}, "unpaired_electrons": {"+2": 0, "+1": 1, "0": 0, "-1": 1}, "capture_of_a_carrier": {"charge_before": 1, "captures": "electron", "zero_phonon_line_eV": 1.71, "relaxation_energy_eV": 1.28, "mean_phonon_energy_meV": 38, "huang_rhys_factor": 34.0, "classical_barrier_to_nonradiative_capture_eV": 0.04, "emission_peak_if_radiative_eV": null, "emission_width_at_300_K_eV": null}}, "ground_state": {"method": "r²SCAN", "program": "our DFT code", "energy_above_hull_meV_per_atom": 71, "magnetic_order": "none"}, "notes_on_the_results": {"notes": ["Charges from +2 to −2 were calculated, in a supercell of 64 atoms whose images lie 10.0 Å apart. There, at one mean-value k-point, away from Γ, VASP relaxed 75 defect structures with PBEsol, and then, with r²SCAN, the best at each charge that the defect held. A relaxation stops, often at its first step in the second functional, once it is predicted to gain under 4 meV more in the first or 8 meV in the second, and that gain is counted. One that runs out of steps may have up to 50 meV left. The size correction (after Kumagai and Oba) uses a static permittivity of 10.1 to 11.2 by axis. Each of three sites of Ga had its own search through the charges. The numbers here are for the site Ga5, on which the defect costs least in r²SCAN, to within 0.05 eV, at a charge of 0. Of the five sites that Ga has, only three were calculated.", "Aligned by the mean electrostatic potential, HSE06's valence-band top lies 0.53 eV below r²SCAN's, and its conduction-band bottom 0.28 eV above r²SCAN's, whose gap is 2.56 eV with the supercell's settings. Unless it is said below, a deep level stays put while those edges move, so its depth changes by that edge's shift.", "With r²SCAN, VASP also relaxed the states that are stable or nearly so in a larger supercell, of 128 atoms whose images lie 12.3 Å apart, and corrected them likewise. That changed their energies by +0.15 eV at +2, +0.08 eV at +1, +0.15 eV at 0, +0.27 eV at −1 and +0.30 eV at −2. The results include those changes, while the structures, the relaxation that follows a capture and any other state's energy are the first cell's. Counting from the valence-band top, the first cell alone gave (+2/+1) at 1.36 eV; (+1/0) at 1.60 eV; (0/−1) at 2.26 eV. A still larger cell might move (0/−1) and the formation energy by up to as much again, either way.", "At a charge of +2, it has 3 N at 1.34 to 1.40 Å, where Ga had 4 N at 1.94 to 1.98 Å (of which 1 N is now 2.82 Å away), and lies 0.7 Å off the site. At a charge of +1, with one unpaired electron and 51% of the atoms' spin on one N, it has 3 N at 1.39 to 1.46 Å, where Ga had 4 N at 1.94 to 1.98 Å (of which 1 N is now 2.78 Å away), and lies 0.6 Å off the site. At a charge of 0, it has 2 N at 1.35 to 1.40 Å, where Ga had 4 N at 1.94 to 1.98 Å (of which 2 N are now 2.61 Å away), and lies 0.6 Å off the site. At a charge of −1, with one unpaired electron and 63% of the atoms' spin on one N, it has 2 N at 1.40 Å, where Ga had 4 N at 1.94 to 1.98 Å (of which 2 N are now 2.81 to 3.07 Å away), and lies 1.0 Å off the site.", "These energies put the crystal 71 meV per atom above its competing phases of other formulas, so it is taken as level with them, which narrows the chemical potentials' range or fixes them.", "At a charge of +1 the defect can capture an electron from the conduction-band bottom, which frees 1.71 eV. The atoms then move, by 5.0 amu^½ Å in mass-weighted distance, and give 1.28 eV to phonons, so the emission peaks at 0.43 eV. Of that relaxation, 0.17 eV is the correction for the cell's size, mostly for the ions' polarisation beyond it. The motion and its forces are only those within the cell. By the forces that set off that motion, the phonons' mean energy is 38 meV, and so the Huang–Rhys factor is 34. That makes the band 0.52 eV wide at half its height in the cold, and 0.66 eV at 300 K. The two states' parabolas cross 0.04 eV up, which is the classical barrier to capture without light. Any error in HSE06's gap passes into these energies. Stiff modes rule the phonons' mean energy, so the Huang–Rhys factor is a lower bound. By these energies so much of what the capture frees goes to phonons that it would hardly give light, so its peak and width are only for information. In our tests in GaN, this method's emission peaks were 0.15 to 0.9 eV too low.", "The levels on the other sites are only for information, and are from r²SCAN's energies in the first supercell, counted from HSE06's valence-band top. On Ga4 it costs 0.02 eV less in mid-gap, and has (+2/+1) at 0.47 eV; (+1/0) at 2.15 eV. On Ga1 it costs 0.62 eV more in mid-gap, and has (+2/+1) at 0.45 eV; (+1/0) at 1.69 eV; (0/−1) at 2.31 eV; (−1/−2) at 2.75 eV.", "A separate search, for the crystal's doping limits, found this defect lower in the first supercell, with a formation energy at the valence-band top of 4.16 eV at a charge of +3, though perhaps on another site. So a stable charge or a level may be missing or wrong here.", "N₂ is taken as no richer than at 1000 K and 1 bar, and all else is at 0 K. No growth is in equilibrium with so unstable a crystal. Its own atoms' chemical potentials are on average 0.07 eV higher than those that are used, and one element's may be several times that, which would shift the formation energies, but not the levels."]}, "run_times": {"this_property": ["Our DFT code, r²SCAN single point (16 atoms, 45 k-points): 11 s on 4 vCPUs (Intel Xeon 6975P-C).", "Our DFT code, HSE06 single point with band energies (16 atoms, 45 k-points, bands at 5 k-points): 92 s on 16 vCPUs (AMD EPYC).", "Our DFT code, r²SCAN single point with band energies (16 atoms, 100 k-points, bands at 4 k-points): 21 s on 4 vCPUs (AMD EPYC).", "Our DFT code, r²SCAN DFPT Γ-point phonons, permittivity and Born charges with their ground state (16 atoms, 96 k-points, further k-points of its own for the field's response): 2.6 min on 4 vCPUs (AMD EPYC 9R45).", "pydefect, finite-size charge corrections, 66 runs: 2 to 3 s each on 4 vCPUs, summing to 2.6 min.", "Its runs, timed or not, include those on the perfect crystal, and any on an element, but not those behind its hull of competing phases."]}}